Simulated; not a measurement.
{"formula": "Cs2SrCd2O4", "space_group": "C2/m", "property": "refractive index and optical absorption", "method": {"name": "r²SCAN by independent particles, moved to HSE06's gap, without excitons, local fields, phonons or spin–orbit coupling", "program": "dft", "known_error": "In our tests on 54 crystals with direct gaps over 1.2 eV, it missed the refractive index measured below the gap by 3% on average, while Abbe numbers were about a quarter too high, and absorption near the edge was often only half the measured."}, "notes": ["The onsets share the error of HSE06's gap. In our tests on 31 oxides and halides of Zn, Cd, Ga, In, Ge, Sn or Sb, HSE06's gap was nearly always narrower than the measured one, by 0.55 eV on average.", "The remaining notes are on the crystal's structure and ground state.", "The gap of an oxide of Zn, Cd, In or tetravalent Sn in r²SCAN is often half the real one."], "structure": {"cell": {"a": 13.7, "b": 3.87, "c": 9.686, "beta": 131.66}, "sites": [["Cs", "4i", 0.1665, 0, 0.7686], ["Sr", "2a", 0, 0, 0], ["Cd", "4i", 0.3668, 0, 0.6347], ["O", "4i", 0.217, 0, 0.338], ["O", "4i", 0.4412, 0, 0.1097]], "relaxed_in": "r²SCAN", "starting_structure": "a guess, made by putting other elements into another crystal's structure, and relaxing or resizing it with learned potentials"}, "values": {"refractive_index_at_long_wavelengths": 1.9, "electronic_permittivity": 3.62, "refractive_index_at_589_nm": 1.97, "refractive_index_at_589_nm_by_polarisation": {"at 22° from a": 1.9, "along b": 1.92, "at 64° from c": 2.09}, "birefringence_at_long_wavelengths": 0.16, "birefringence_at_589_nm": 0.186, "abbe_number": 16, "onset_of_direct_absorption_at_1_per_μm_eV": 2.97, "onset_above_band_gap_eV": 0.15, "onset_of_direct_absorption_at_10_per_μm_eV": 3.99, "direct_absorption_at_589_nm_per_μm": 0, "efficiency_of_an_ideal_solar_cell_0.5_μm_thick_by_direct_absorption_percent": 5.0}, "ground_state": {"method": "r²SCAN", "program": "dft", "energy_above_hull_meV_per_atom": 0, "magnetic_order": "none"}, "notes_on_the_results": {"notes": ["Every transition is moved up by 0.88 eV, which makes the least direct gap 2.84 eV, as in HSE06. The band gap in HSE06 is 2.81 eV, and without phonons nothing is absorbed between the two.", "The transition across r²SCAN's least direct gap, at Γ, is weak: its Kane energy 2|p|²/m is 0.61 eV, as a mean over polarisations. The first transition at that point whose mean Kane energy is 1 eV or more lies 0.98 eV higher.", "Some polarisation reaches 1 per μm at 2.86 eV, and at 3.25 eV all of them do, a spread of 0.39 eV. The first polarisation lies at 17° from a and the last nearly perpendicular to the ab plane, 82° apart.", "Up to 10 eV, the mean ε₂, smoothed by 0.1 eV, has peaks of 2.3 at 5.4 eV, 2.9 at 6.8 eV and 2.4 at 8.7 eV.", "Sunlight (AM1.5G) offers 3.0 mA/cm² above the band gap of 2.81 eV, of which a film 500 nm thick on a mirror, with no reflection at its front, absorbs 2.2. With only the radiative loss of a perfect absorber with that gap, a film's efficiency would be 5.0%."]}, "run_times": {"this_property": ["HSE06 single point with band energies (9 atoms, 60 k-points, bands at 5 k-points): 12 s on 16 vCPUs (AMD EPYC).", "r²SCAN single point with independent-particle optics (9 atoms, 80 k-points, 20-point k-mesh for the optics, 88 bands, k·p interpolation between the k-points): 47 s on 4 vCPUs (Intel Xeon).", "r²SCAN single point with independent-particle optics (9 atoms, 80 k-points, 1 k-point for the optics, 21 empty bands): 11 s on 4 vCPUs (AMD EPYC).", "Together these used 7.1 vCPU-minutes."]}}